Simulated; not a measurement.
{"film": "amorphous In–Ga–Zn oxide (In:Ga:Zn = 3:1:1)", "defect": "an oxygen vacancy", "method": "Plane-wave PAW DFT in VASP 6.6.1, with the potentials In_d, Ga_d_GW, Zn, O and H, at 450 eV, in a periodic amorphous cell of about 72 metal atoms, made self-consistent at the one k-point (¼, ¼, ¼). Each run begins with a rough one in PBEsol, which in a charged cell gives a BRMIX warning, as it starts from neutral atoms. Every run is a single point at a structure that r²SCAN relaxed in our DFT code, in a cell that a learned potential had quenched. A defect's structure is a minimum from a search about one site. It needn't be the lowest there, nor its charge the stable one. The cell has one defect for about 100 O, and a uniform background cancels any charge. Its O are matched to the perfect film's by the least movement, which also names any vacant site, and a distance from the defect is from the nearest of that site and its H. The O K edge is the absorption of X-rays by one O's 1s electron, in the dipole approximation, as the mean of three polarisations. The cell is made self-consistent, without spin, with a whole 1s electron or half of one taken from that O and from the cell, in the meta-GGA r²SCAN or LAK. With that density held, the empty levels are found at four special k-points. A line's energy is its level, plus the cost in total energy of the whole hole in the same functional, plus one constant for each method, which puts crystalline ZnO's highest peak at 537.6 eV, the median of seven published spectra, which span 1.1 eV. Lines are Gaussians, 1 eV wide at half height, and there are no vibrations or excitations of a second electron. Everything is for 528 to 548 eV. The edge is where the cross-section first reaches 0.25 Mb, the mean energy is weighted by it, and a peak is a maximum that stands out by 3% of the highest. An initial-state shift is the depth of r²SCAN's 1s level with no hole, less the mean in the perfect cell. For that, the levels of the half of the atoms that lie furthest from the defect are aligned with the perfect cell's. The O is the hydroxyl's, or at a vacancy the one within 4 Å whose level the vacancy changes most, up or down. It's compared with the O at the same site of the perfect film. A film's spectrum would be the mean over all its O. In, Ga and Zn count as bonded to O within 2.65, 2.35 and 2.5 Å, and to H within 2.45, 2.2 and 2.25, and H to O within 1.3.", "film's_making": "The film is modelled by 8 cubic, periodic and stoichiometric cells of 168 atoms, with no surface and no hydrogen of their own. A learned potential cooled each from a melt, at 10 K/ps from 1,900 to 700 K, at no pressure. r²SCAN relaxed the cells to zero pressure, though a cube keeps a shear stress of about 1 GPa, and aged them: it put a vacancy (neutral, and +2) or a proton at each O, or a hydride beside each metal atom, relaxed, undid that and relaxed again, and kept any form that was over 0.04 eV lower with no O–O or metal–metal bond. A wider search can still find lower ones. A sputtered or ALD film isn't made so, and its structure may differ.", "known_errors": "At three sites in r²SCAN with a whole hole, a 3×3×3 mesh in place of the four k-points changed the cross-section by 1% on average, and moved the edge and peaks by at most 0.1 eV, though a faint peak can come or go. No larger cell was tried, and no second code has repeated a spectrum.", "lab_check": "Six measured peaks of crystalline β-Ga₂O₃, In₂O₃ and Mg(OH)₂ were compared with our nearest ones. On the scale that we had fixed beforehand, from the highest peaks of ZnO and MgO, r²SCAN's with a whole hole were 1.0 eV off on average, or 30% of the peaks' spacing, which misses our bar of 15%. That matched different peaks of MgO, so after seeing the spectra we set the scale here on ZnO alone. On it the miss is 0.5 eV (15%) with a whole hole in either functional, which is no fresh test. Half a hole does as well on the oxides, but gives no separate first peak in the hydroxide. The heights weren't checked, and we found no measured spectrum of a film like these or of a defect.", "series": "O K edges: oxygen vacancies in amorphous In–Ga–Zn oxide (In:Ga:Zn = 3:1:1)", "cell": {"name": "cell 7, site 113", "atoms_with_no_defect": "In42 Ga14 Zn14 O98", "side_Å": 12.91, "film's_density_g/cm³": 6.27}, "charge": "0", "metals_about_the_vacant_site_in_the_perfect_film": "In2Ga", "atoms_within_4_Å_of_the_defect_or_described_below,_by_their_numbers_in_this_cell,_xyz_in_Å": "the vacant site: 0.00 0.00 0.00; In 36: -0.92 1.12 0.02; Ga 48: 0.85 -0.02 -1.60; O 87: -0.36 1.01 2.20; O 135: 1.21 -2.51 -0.47; O 117: 2.63 -0.05 -1.07; In 2: 0.56 -1.09 2.67; O 121: -1.94 -2.02 -0.93; O 132: -0.87 -2.28 1.70; O 160: 0.66 1.66 -2.47; O 155: 0.21 3.10 0.35; O 100: 2.27 0.34 2.13; O 75: 0.44 -1.40 -2.88; O 109: -2.81 1.68 0.49; In 6: 1.41 2.27 2.02; Zn 61: -2.64 -1.67 1.52; Ga 52: -1.43 -1.78 -2.70; In 38: -0.52 -3.62 -0.03; In 3: 2.91 -2.47 0.69; In 9: 1.58 3.30 -1.48; O 159: 2.90 2.70 0.47", "about_this_form": ["The film doesn't go back once this defect is undone, so its changes include a lasting rearrangement."], "O": "atom 87", "is": "the most changed O within 4 Å", "neighbours_(and_how_many_O_each_metal_has)": "Ga at 1.87 Å (4 O), In at 2.18 Å (5 O), In at 2.26 Å (3 O), In at 2.34 Å (6 O)", "from_the_defect_Å": 2.45, "in_the_perfect_film": "Ga at 1.85 Å (5 O), In at 2.09 Å (5 O), In at 2.21 Å (6 O)", "moved_from_there_Å": 0.31, "initial-state_shift_in_r²SCAN_eV": 0.75, "of_which_the_change_from_the_perfect_film_eV": 0.9, "absorption_in_the_perfect_film": {"cross-section_in_Mb_at_every_0.5_eV_from_528_eV": {"r²SCAN, whole hole": "0.00 0.00 0.00 0.00 0.01 0.05 0.14 0.30 0.52 0.71 0.76 0.76 0.69 0.62 0.59 0.60 0.64 0.65 0.64 0.71 0.84 0.86 0.77 0.66 0.61 0.58 0.54 0.49 0.45 0.42 0.39 0.36 0.31 0.33 0.35 0.38 0.43 0.42 0.40 0.38 0.36", "r²SCAN, half a hole": "0.00 0.00 0.00 0.01 0.04 0.09 0.19 0.34 0.55 0.73 0.81 0.75 0.66 0.63 0.64 0.69 0.72 0.70 0.72 0.83 0.96 0.99 0.91 0.82 0.78 0.74 0.67 0.61 0.58 0.56 0.51 0.42 0.39 0.40 0.43 0.48 0.49 0.47 0.44 0.41 0.41", "LAK, whole hole": "0.00 0.00 0.00 0.00 0.02 0.07 0.16 0.32 0.52 0.68 0.73 0.75 0.69 0.62 0.59 0.59 0.61 0.62 0.61 0.69 0.82 0.82 0.71 0.60 0.55 0.55 0.52 0.48 0.44 0.42 0.39 0.36 0.32 0.33 0.36 0.39 0.43 0.40 0.38 0.37 0.35"}, "peaks_in_eV_(and_Mb)": {"r²SCAN, whole hole": "533.3 (0.76), 538.3 (0.87), 546.2 (0.43)", "r²SCAN, half a hole": "533.0 (0.81), 538.4 (1.00), 545.9 (0.49)", "LAK, whole hole": "533.4 (0.75), 538.2 (0.84), 546.0 (0.43)"}, "edge_eV": {"r²SCAN, whole hole": 531.37, "r²SCAN, half a hole": 531.24, "LAK, whole hole": 531.3}, "mean_energy_eV": {"r²SCAN, whole hole": 538.67, "r²SCAN, half a hole": 538.84, "LAK, whole hole": 538.64}}, "absorption_with_the_defect": {"cross-section_in_Mb_at_every_0.5_eV_from_528_eV": {"r²SCAN, whole hole": "0.00 0.00 0.00 0.00 0.00 0.01 0.07 0.21 0.43 0.64 0.84 1.04 1.01 0.87 0.69 0.52 0.47 0.57 0.64 0.59 0.61 0.72 0.81 0.72 0.61 0.55 0.48 0.41 0.42 0.45 0.45 0.41 0.38 0.37 0.40 0.41 0.42 0.44 0.40 0.34 0.31", "r²SCAN, half a hole": "0.00 0.00 0.00 0.00 0.01 0.05 0.14 0.30 0.49 0.69 0.85 0.96 1.01 0.99 0.82 0.63 0.64 0.73 0.70 0.67 0.72 0.85 0.93 0.88 0.79 0.68 0.56 0.52 0.55 0.56 0.52 0.47 0.45 0.47 0.48 0.49 0.53 0.50 0.42 0.37 0.35", "LAK, whole hole": "0.00 0.00 0.00 0.00 0.00 0.02 0.10 0.25 0.45 0.64 0.85 1.02 0.97 0.82 0.65 0.50 0.46 0.55 0.61 0.56 0.58 0.67 0.75 0.68 0.58 0.53 0.47 0.41 0.42 0.45 0.45 0.41 0.38 0.37 0.40 0.41 0.41 0.42 0.38 0.32 0.29"}, "peaks_in_eV_(and_Mb)": {"r²SCAN, whole hole": "533.7 (1.06), 536.9 (0.64), 539.0 (0.81), 542.7 (0.46), 546.5 (0.44)", "r²SCAN, half a hole": "534.2 (1.02), 536.6 (0.73), 539.0 (0.93), 542.3 (0.57), 546.1 (0.53)", "LAK, whole hole": "533.6 (1.03), 536.9 (0.61), 539.0 (0.75), 542.7 (0.46), 546.4 (0.42)"}, "edge_eV": {"r²SCAN, whole hole": 531.59, "r²SCAN, half a hole": 531.35, "LAK, whole hole": 531.5}, "mean_energy_eV": {"r²SCAN, whole hole": 538.64, "r²SCAN, half a hole": 538.74, "LAK, whole hole": 538.6}}, "change_from_the_perfect_film_eV": {"edge": {"r²SCAN, whole hole": 0.22, "r²SCAN, half a hole": 0.12, "LAK, whole hole": 0.19}, "mean energy": {"r²SCAN, whole hole": -0.03, "r²SCAN, half a hole": -0.1, "LAK, whole hole": -0.04}}, "run_times": ["r²SCAN ground state, with core levels and field gradients, in VASP, 2 runs (167 to 168 atoms): 615 to 625 s each on 16 vCPUs (Intel Xeon).", "r²SCAN single point with a core hole, and its absorption at that density, in VASP, 2 runs (167 to 168 atoms): 2,252 to 3,019 s each on 16 vCPUs (AMD EPYC, Intel Xeon).", "r²SCAN single point with half a core hole, and its absorption at that density, in VASP, 2 runs (167 to 168 atoms): 1,449 to 2,583 s each on 16 vCPUs (AMD EPYC).", "LAK single point with a core hole, and its absorption at that density, in VASP, 2 runs (167 to 168 atoms): 2,500 to 3,239 s each on 16 vCPUs (AMD EPYC).", "LAK ground state, with core levels and field gradients, in VASP, 2 runs (167 to 168 atoms): 657 to 808 s each on 16 vCPUs (AMD EPYC, Intel Xeon)."]}